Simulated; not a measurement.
{"formula": "PdTiSe2", "space_group": "C2/m", "property": "one free layer's structure and bands, and the energy to peel it off the crystal", "method": {"name": "r²SCAN+rVV10, with HSE06 for the gap that is marked so", "program": "dft", "known_error": "In our tests its exfoliation energies lay within the wide scatter of measurements for three crystals and 35% under the one measurement for a fourth, the gaps of 11 monolayers were on average a fifth narrower than tunnelling spectra give on a substrate (which itself narrows them), and the ionisation energies of three dichalcogenides were within 0.15 eV of the usual values on a substrate, so that with the narrow gaps their affinities came out 0.4 to 0.6 eV too large, while wide-gap BN's ionisation energy was 1.5 eV too small. Those tests were all without HSE06."}, "notes": ["Here k is in the reciprocal vectors of the layer's cell.", "The layer's values leave out spin–orbit coupling.", "The shortest contact between the crystal's layers is Se–Se.", "The layer was relaxed with about 14 Å of vacuum between its images, keeping its symmetry, and wasn't tested for distortions or unstable vibrations. Its cell is converged to about 0.3% by its stress, with any steps made between relaxations in fixed cells.", "The space group and the ground state are the bulk crystal's, as are the sizes of the errors in the later notes, though their warnings about the method hold for the layer too."], "caution": "Some of these results are doubtful; see the notes after them.", "values": {"exfoliation_energy_meV_per_Å2": 21.3, "exfoliation_energy_meV_per_atom": 61, "exfoliation_energy_from_a_better_stacking_meV_per_Å2": 31.5, "layer_band_gap_eV": 0.78, "layer_gap_is_direct": true, "layer_valence_top_at": "a point near k = (0.45, 0.5)", "layer_conduction_bottom_at": "a point near k = (0.45, 0.5)", "layer_band_gap_hse06_eV": 1.22, "layer_ionisation_energy_eV": 5.55, "layer_electron_affinity_eV": 4.78, "layer_magnetic_order": "none", "layer_thickness_between_outermost_nuclei_Å": 5.92, "layer_strain_when_freed_percent": {"least": -0.2, "greatest": 0.1}, "layer_spacing_in_the_crystal_Å": 7.55, "shortest_contact_between_layers_Å": 3.63}, "structure": {"free_layer": {"layer_group_in_its_standard_setting": "p2_1/m11", "cell": {"a": 3.516, "b": 6.535, "gamma": 90.0}, "columns": ["element", "x", "y", "height_Å"], "atoms": [["Pd", 0.25, 0.1038, -0.866], ["Pd", 0.75, 0.8962, 0.866], ["Ti", 0.75, 0.4281, -1.427], ["Ti", 0.25, 0.5719, 1.427], ["Se", 0.25, 0.2983, -2.961], ["Se", 0.25, 0.7149, -0.913], ["Se", 0.75, 0.2851, 0.913], ["Se", 0.75, 0.7017, 2.961]], "relaxed_in": "r²SCAN+rVV10"}, "bulk_crystal": {"cell": {"a": 15.15, "b": 3.512, "c": 6.545, "beta": 94.9}, "sites": [["Pd", "4i", 0.1923, 0, 0.0921], ["Ti", "4i", 0.3449, 0, 0.589], ["Se", "4i", 0.0538, 0, 0.259], ["Se", "4i", 0.1903, 0, 0.7033]], "relaxed_in": "r²SCAN+rVV10", "starting_structure": "a calculated one from the Alexandria database"}}, "ground_state": {"method": "r²SCAN+rVV10", "program": "dft", "energy_above_hull_meV_per_atom": 149, "magnetic_order": "none"}, "notes_on_the_results": {"notes": ["By an estimate from runs of rigid layers, the crystal would gain 10.3 meV/Å² by sliding its layers to another stacking.", "Where the edges lie is less sure than the gap, since other valleys may come close.", "In HSE06, by the DFT code, at the same positions and without spin–orbit coupling, the layer's gap is 1.22 eV, direct or nearly so. The crystal's gap in HSE06 is 1.12 eV.", "The remaining notes are on the crystal's structure and ground state.", "At its size, the gap in r²SCAN+rVV10 is typically 20 to 40% too narrow, by our tests, and can be under half the real one."]}, "run_times": {"this_property": ["r²SCAN+rVV10 single point, 22 runs (8 atoms): from 11 s (45 k-points, cell with vacuum) to 33 s (225 k-points) on 4 vCPUs (AMD EPYC), summing to 10 min.", "r²SCAN+rVV10 single point, 16 runs (8 atoms, 225 k-points): 9 to 16 s each on 16 vCPUs, summing to 3.2 min.", "r²SCAN+rVV10 relaxation in a fixed cell, 4 runs (8 atoms, 45 k-points, cell with vacuum): from 6 s (3 steps) to 9 s (5 steps) on 16 vCPUs (AMD EPYC), summing to 33 s.", "r²SCAN+rVV10 single point with band energies, 2 runs (8 atoms, 45 k-points, cell with vacuum): 7 s (bands at 35 k-points) and 11 s (bands at 107 k-points) on 16 vCPUs (AMD EPYC).", "r²SCAN+rVV10 single point with band energies (8 atoms, 45 k-points, bands at 15 k-points, cell with vacuum): 16 s on 4 vCPUs (AMD EPYC).", "HSE06 single point with band energies (8 atoms, 30 k-points, bands at 7 k-points): 20 s on 32 vCPUs (AMD EPYC).", "HSE06 single point with band energies (8 atoms, 96 k-points, bands at 8 k-points): 28 s on 16 vCPUs (AMD EPYC).", "HSE06 single point (8 atoms, 30 k-points): 16 s on 32 vCPUs (AMD EPYC).", "Together these used 2.2 vCPU-hours."]}}